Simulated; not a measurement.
{"formula": "Ba2CoGe2O7", "space_group": "P-42_1m", "property": "barrier to an ion's migration", "of": {"ion": "Ba", "charge": 2, "mechanism": "vacancy", "path": "the easiest that leads in all three directions"}, "method": {"name": "r²SCAN+U (U = 2.3 eV on Co) in a supercell, on paths from nudged elastic bands in the learned potential PET-OMat", "program": "The DFT code, with UPET 0.3.1 and ASE 3.30 for the paths", "known_error": ""}, "notes": ["The barrier is the least energy, above the lowest form of one isolated vacancy, at which the hops that were found join into one network in three directions. The energy to make the vacancy, its binding to other defects, and zero-point motion are left out.", "The supercell has 48 atoms and repeats every 10.1 Å, with the crystal's lattice held. The vacancy is made by removing Ba²⁺, against a uniform background charge, so no polaron goes with it.", "The potential's own figures and the size corrections come from structures that the learned potential PET-OMat relaxed and DFT didn't. The potential was trained on PBE, and has no notion of charge.", "Each energy has its own size correction, for the strain between the defect and its periodic copies, which the potential finds in a cell of 288 atoms. By a sum over point charges, the charge's interaction with its copies makes the barrier too high by about 2.4 eV divided by the static permittivity, which wasn't calculated.", "The search follows a limited number of forms and hops, and can miss a lower path.", "Fixed settings of the search for hops, unless a run says otherwise: BFGS relaxes the defect's forms to 0.015 eV/Å or for 150 steps, whichever comes first. Each hop is first relaxed halfway along, in up to 5 of the roomiest ways past the atoms in between. Only hops that may bear on a barrier, and a few more, get a band, by one of those ways. Another way gets one only if its middle lies below that band's top, so a lower way can be missed. A band starts with 5 to 9 images between its ends, and has springs of 1 eV/Å² and the improved tangent. FIRE moves it to 0.3 eV/Å or for 25 steps, and then, with its top image climbing and looser limits for the others, to 0.04 eV/Å or for 80 steps. A band that passes a resting place is split there. A top image that hasn't settled is then moved on its own, by BFGS. A hop is given up if its ends relax to other places, if over 0.12 eV/Å is left on its top image, or if an atom jumps over 2.2 Å between images. In a larger cell BFGS relaxes each form and saddle to 0.01 eV/Å or for 110 steps, with a saddle kept from moving along its unstable mode, or along its band if none is found. It counts as lost there if its fastest atom's distance to one of its 4 nearest neighbours changes by over 0.3 Å. Any band still running 120 minutes into the search is stopped, and so is any relaxation at 180 minutes.", "Fixed settings of the denser bands in PET-OMat: up to 12 hops that still have no saddle, and may decide the easiest path or the barrier that was asked for, get such bands from two starts, and keep the lower. Those have 7 to 35 images between their ends, whatever number the run has set, and springs of 5 eV/Å². FIRE moves them whole for up to 250 steps, and only then do their top images climb, by BFGS. They are given up 220 minutes into the search, and in this potential the search's other two limits on time are 180 minutes longer than usual.", "Fixed settings of DFT's correction of a hop: it takes up to 10 quasi-Newton steps, which start from the potential's force constants and move no atom over 0.2 Å. They end once the next is predicted to change the energy by under 0.02 eV, or 0.06 after the last that is allowed, and that change is added. A saddle whose first forces reach 0.15 eV/Å (rms) is also tested by a step off it, if any step is left.", "The remaining notes are on the crystal's structure and ground state.", "In our tests on oxides, the gap in r²SCAN with a U missed measured ones by 0.5 eV on average, and was about as often too wide as too narrow.", "r²SCAN+U can choose the wrong magnetic order, or give one to a crystal that really has none."], "caution": "Some of these results are doubtful; see the notes after them.", "structure": {"cell": {"a": 8.398, "c": 5.564}, "sites": [["Ba", "4e", 0.1653, 0.6653, 0.4923], ["Co", "2a", 0, 0, 0], ["Ge", "4e", 0.3592, 0.8592, 0.0397], ["O", "2c", 0, 0.5, 0.8411], ["O", "4e", 0.3616, 0.8616, 0.7297], ["O", "8f", 0.0795, 0.1843, 0.8123]], "relaxed_in": "r²SCAN+U (U = 2.3 eV on Co)", "starting_structure": "a measured one from the Crystallography Open Database"}, "values": {"barrier_in_all_three_directions_eV": 4.21, "hops_calculated_in_DFT": [{"between": "two Ba sites", "length_Å": 5.56, "direction": "along c", "saddle_above_the_lowest_form_eV": 4.21}], "neighbours_of_the_moving_ion": {"at_the_limiting_saddle": "6 O at 2.56 to 2.90 Å and 3 Ge at 2.78 to 2.98 Å", "nearest_other_atom_there": "Co at 3.18 Å", "nearest_O_there_had_they_not_moved": "2.16 to 2.64 Å", "nearest_O_when_it_is_on_its_lattice_site": "8 at 2.68 to 3.00 Å"}, "size_correction_in_the_barrier_eV": 0.06, "by_the_learned_potential_alone": {"barrier_in_all_three_directions_eV": 4.12, "energies_along_the_limiting_hop_without_size_correction_eV": [0.0, 0.36, 1.29, 2.6, 3.63, 4.06, 3.36, 2.46, 1.25, 0.36, 0.04], "limiting_hop_bows_by_Å": 0.2}}, "ground_state": {"method": "r²SCAN+U", "program": "dft", "energy_above_hull_meV_per_atom": 0, "magnetic_order": "antiferromagnetic"}, "notes_on_the_results": {"notes": ["The path also needs 1 other kind of hop, with a lower saddle, which this calculation left to the potential.", "The supercell's net moment is 0.0 μB with the vacancy at rest, and 0.0 at the saddle. Each was started from one pattern of spins, and other states of the spins or orbitals, which weren't searched, could shift the barrier.", "On the potential's vacancy and saddle, r²SCAN+U found forces of 1.05 eV/Å (rms). Relaxing them in r²SCAN+U moved atoms by up to 0.17 Å. That took 2 steps for the vacancy and 2 steps for the saddle.", "Of 7 candidate hops, the potential has a finished band for 5. The search dropped 2 of the 7 beforehand, for lying over about 5 eV halfway or for sliding to another resting place. With no correction for the cell's size, it has the limiting hop's top at 4.06 eV. The lowest hops that this calculation left to the potential are one of 4.43 Å, with its top at 0.85 eV; one of 6.27 Å along ⟨210⟩, at 1.97 eV; one of 3.93 Å along ⟨110⟩, at 2.03 eV.", "The easiest path, which crosses the crystal in the ab plane, takes 0.95 eV, by a calculation that rests partly on structures which only the potential relaxed.", "The potential's own barrier is rough, as any over 3 eV is, since a potential learns few cells that are so squeezed. To the potential this lattice is squeezed, with a mean pressure of 2.6 GPa, which can shift its own values. PET-OMat learned the oxides and fluorides of Co with a Hubbard U. PET-OMat takes no spins as input, and learned mostly from parallel ones.", "In the supercell the potential has 0.85 eV for the saddle that limits its own easiest path, and on the same structures, with no atom moved, a second potential, MACE-MPA-0, has 0.94 eV."]}, "run_times": {"this_property": ["The learned potential PET-OMat, relaxations and nudged elastic bands for a vacancy's hops, then single points of the smaller cell in MACE-MPA-0 (47 atoms, at least 5 paths, minima and saddles relaxed again with 287 atoms): 65 min on 16 vCPUs (AMD EPYC).", "The learned potential PET-OMat, finite-difference Hessian to precondition DFT's steps, 2 runs (47 atoms): 24 to 33 s each on 4 vCPUs.", "r²SCAN+U single point, 7 runs (47 atoms, 1 k-point, spin-polarised, charged cell): 35 to 41 s each on 4 vCPUs (AMD EPYC), summing to 4.3 min.", "Together these used 18 vCPU-hours."]}}